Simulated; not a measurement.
{"formula": "InN", "space_group": "P6_3mc", "property": "the elastic constants, and the bulk, shear and Young's moduli", "method": {"name": "small strains, starting from the crystal as relaxed in vdW-DF3-opt2", "program": "VASP 6.6.1", "run_in": "vdW-DF3-opt2", "as_run": ["VASP strained the relaxed crystal, in vdW-DF3-opt2."], "in_general": "The cell is strained slightly along each independent direction, its atoms are relaxed, and the elastic constants are read from the stresses, in the ground state's own method and magnetic order. The moduli are Hill's means for a dense polycrystal at 0 K. They say how a perfect crystal gives at first, and nothing of when it yields or breaks. Our DFT code, VASP or ABINIT gives the forces and stresses, and our own scripts fit the constants to them. Outside our DFT code they also relax the atoms, and they correct VASP's stress for its cutoff."}, "notes": ["VASP strained the relaxed crystal, in vdW-DF3-opt2."], "values": {"bulk_modulus_in_GPa": 128, "shear_modulus_in_GPa": 53, "Young's_modulus_in_GPa": 139}, "structure": {"cell": {"a": 3.554, "c": 5.752}, "sites": [["In", "2b", "1/3", "2/3", 0], ["N", "2b", "1/3", "2/3", 0.3784]], "relaxed_in": "vdW-DF3-opt2", "starting_structure": "a measured one from the Crystallography Open Database"}, "notes_on_the_results": {"notes": ["Elastic constants in GPa (atoms relaxed under strains of about 2%, x along a and y in the plane of a and b): C₁₁ = 206, C₁₂ = 100, C₁₃ = 82.5, C₃₃ = 214, C₄₄ = 46.4.", "A polycrystal, by Hill's mean: bulk modulus 128 GPa, shear modulus 52.7 GPa, Young's modulus 139 GPa, Poisson's ratio 0.32."]}, "run_times": {"this_calculation": ["The learned potential PET-OMat, finite-difference Hessian to precondition DFT's relaxation, 4 runs (4 atoms): 8 to 10 s each on 4 vCPUs, summing to 38 s.", "VASP, vdW-DF3-opt2 relaxation in a fixed cell for the elastic constants, 4 runs (4 atoms, 5,733 k-points, 3 steps): 2.4 to 16 min each on 16 vCPUs, summing to 35 min.", "Together these used 9.3 vCPU-hours."]}}